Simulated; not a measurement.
{"formula": "Ga3AlN4", "space_group": "Cm", "property": "relaxed structure and formation energy", "method": {"name": "r²SCAN", "program": "dft", "known_error": "On compounds other than oxides and halides in our tests, it missed measured formation enthalpies by 0.06 eV per atom and volumes by 1.6% on average. Its competing phases and elements may have used one too. Put on one zero, their energies agreed within 0.13 meV per atom in nine of ten, but about one magnetic run in fifty ended in another state."}, "notes": ["A learned potential took the relaxation's first steps, and DFT finished it. No distortion of lower symmetry was looked for, except any that an order of spins or orbitals brings, so the crystal may be unstable against one.", "The hull is built from a list of measured and predicted phases of these elements, in the same method. Most of those were relaxed by a learned potential and then loosely by DFT, which in a few left the potential's cell as it was.", "A label such as Ga1 counts that element's sites, in the structure's order.", "The formation energy is relative to α-Ga, fcc Al and N₂ molecules.", "The gap in r²SCAN is typically 20 to 30% too narrow, by our tests."], "caution": "Some of these results are doubtful; see the notes after them.", "values": {"formation_energy_eV_per_atom": -0.894, "energy_above_hull_meV_per_atom": 4, "cohesive_energy_eV_per_atom": 4.8, "band_gap_eV": 2.9, "gap_is_direct": true, "least_direct_gap_eV": 2.9, "density_g_per_cm3": 5.45, "volume_Å3_per_atom": 11.13, "magnetic_order": "none", "dimensions_of_bonding": 3, "is_polar": true, "nearest_neighbours_Å": {"Al–N": 1.89, "Ga–N": 1.93}, "neighbours": {"Ga1, Ga2 and Ga3": "4 N at 1.93 to 1.96 Å [GaN₄ tetrahedron]", "Al": "4 N (1 at 1.89 and 3 at 1.90 Å) [AlN₄ tetrahedron]", "N1": "2 Al at 1.90 Å and 2 Ga at 1.96 Å", "N2": "4 Ga (3 at 1.93 and 1 at 1.94 Å)", "N3 and N4": "1 Al at 1.89 to 1.90 Å and 3 Ga at 1.94 to 1.95 Å"}, "shortest_distances_of_other_pairs_Å": {"Ga–Al": 3.14, "Ga–Ga": 3.14, "Al–Al": 3.16}, "lowest_mixture_of_other_formulas": [{"formula": "GaN", "space_group": "P6_3mc", "share_of_atoms": 0.75, "formation_energy_eV_per_atom": -0.653, "structure_is_from": "the Materials Project"}, {"formula": "AlN", "space_group": "P6_3mc", "share_of_atoms": 0.25, "formation_energy_eV_per_atom": -1.631, "structure_is_from": "the Materials Project"}], "energy_above_that_mixture_meV_per_atom": 4}, "measured": ["Measured on AlGa3N4 (alloy, P63mc): band gap 3.95 eV (film, 106 nm, 300 K, spectroscopic ellipsometry).", "Measured on Al0.25Ga0.75N (alloy): optical gap 4.2 eV (film, nanostructure, 10 K, approximate absorption edge, waveguide layer in GaN quantum dot heterostructure, photoluminescence excitation)."], "structure": {"cell": {"a": 11.647, "b": 3.164, "c": 5.477, "beta": 118.05}, "sites": [["Ga", "2a", 0, 0, 0], ["Ga", "2a", 0.2487, 0, 0.5817], ["Ga", "2a", 0.498, 0, 0.4964], ["Al", "2a", 0.7482, 0, 0.0808], ["N", "2a", 0.1908, 0, 0.1837], ["N", "2a", 0.4379, 0, 0.7712], ["N", "2a", 0.6879, 0, 0.6937], ["N", "2a", 0.9332, 0, 0.2651]], "relaxed_in": "r²SCAN", "before_relaxation": {"source": "an ordered model of a disordered alloy, made by putting other elements into a structure from the Materials Project or the Crystallography Open Database and relaxing it with the learned potential PET-OMat", "space_group": "Cm", "cell": {"a": 11.763, "b": 3.194, "c": 5.534, "beta": 118.06}, "sites": [["Ga", "2a", 0, 0, 0], ["Ga", "2a", 0.2488, 0, 0.5818], ["Ga", "2a", 0.498, 0, 0.4963], ["Al", "2a", 0.7482, 0, 0.081], ["N", "2a", 0.1911, 0, 0.1835], ["N", "2a", 0.438, 0, 0.7711], ["N", "2a", 0.6882, 0, 0.6948], ["N", "2a", 0.9327, 0, 0.2645]]}}, "notes_on_the_results": {"notes": ["Through their 4 N, Ga1 and Ga3 each share corners with 9 Ga (Ga–N–Ga 107 to 110°) and 3 Al. Through its 4 N, Ga2 shares corners with 8 Ga (Ga–N–Ga 107 to 109°) and 4 Al. Through its 4 N, Al shares corners with 10 Ga and 2 Al (Al–N–Al 112°).", "Another structure of this formula, one from the Materials Project in space group Pm, lies 1 meV per atom below the crystal, which counts as a tie, and has nearly the same volume.", "No moments survive from a start with parallel spins.", "The band gap is direct, at Γ."]}, "run_times": {"relaxation_and_ground_state": ["The learned potential PET-MAD, first guess at the structure, which DFT may not use (8 atoms): 11 s on 4 vCPUs (Intel Xeon).", "r²SCAN single point, 2 runs (8 atoms): 10 s (120 k-points, spin-polarised) and 14 s (432 k-points) on 4 vCPUs (AMD EPYC).", "r²SCAN relaxation (8 atoms, 120 k-points, 3 steps): 8 s on 4 vCPUs (AMD EPYC).", "r²SCAN single point with band energies, 2 runs (8 atoms, 120 k-points): 6 s (bands at 5 k-points) and 17 s (bands at 204 k-points) on 4 vCPUs (AMD EPYC).", "Together these used 4.4 vCPU-minutes."]}}